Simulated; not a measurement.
{"formula": "Y5ScMg6", "space_group": "Cmmm", "property": "electric field gradients and quadrupole couplings", "method": {"name": "r²SCAN", "program": "dft", "known_error": "In our tests on 74 crystals, none a known magnet or with a U, 83 quadrupole couplings lay typically 10% from the measured ones, but small ones can be far off, and in four salts with nearly degenerate d orbitals Fe's Mössbauer splittings were mostly 1.6 to 3 times too large."}, "notes": ["The gradients are for atoms at rest. Vzz is the tensor's principal value of largest size. A coupling is the size of eQVzz/h, for the isotope's tabulated quadrupole moment Q (Stone, IAEA, INDC(NDS)-0833, 2021). A site's number counts its element's sites in the structure's order.", "The gradients are those of the magnetic state, whose order, uneven filling of the orbitals or slight distortion can give a site a gradient or an asymmetry that the structure's symmetry forbids. Where it makes a site's atoms differ, the largest is given. An NQR line leaves out the hyperfine field of that order, which would split it."], "caution": "Some of these results are doubtful; see the notes after them.", "structure": {"cell": {"a": 5.338, "b": 16.031, "c": 7.577}, "sites": [["Y", "2a", 0, 0, 0], ["Y", "4i", 0, 0.3303, 0], ["Y", "4j", 0, 0.3343, 0.5], ["Sc", "2d", 0, 0, 0.5], ["Mg", "4l", 0, 0.5, 0.2574], ["Mg", "8n", 0, 0.1629, 0.2568]], "relaxed_in": "r²SCAN", "starting_structure": "a calculated one from the Alexandria database"}, "values": {"sites": {"Y1": {"Vzz_1e21_V_per_m2": null}, "Y2": {"Vzz_1e21_V_per_m2": null}, "Y3": {"Vzz_1e21_V_per_m2": null}, "Sc": {"Vzz_1e21_V_per_m2": 0.5, "asymmetry": 0.1, "Vzz_axis": "along c", "isotope": "45Sc", "quadrupole_coupling_size_MHz": 2.68, "highest_NQR_line_MHz": 0.574}, "Mg1": {"Vzz_1e21_V_per_m2": -0.09, "asymmetry": 0.44, "isotope": "25Mg", "quadrupole_coupling_size_MHz": 0.438, "highest_NQR_line_MHz": 0.127}, "Mg2": {"Vzz_1e21_V_per_m2": -0.12, "asymmetry": 0.02, "isotope": "25Mg", "quadrupole_coupling_size_MHz": 0.58, "highest_NQR_line_MHz": 0.174}}}, "ground_state": {"method": "r²SCAN", "program": "dft", "energy_above_hull_meV_per_atom": 7, "magnetic_order": "ferromagnetic", "kind_of_order_is_decided_in_this_method": false}, "notes_on_the_results": {"notes": ["In 10²¹ V/m², Vzz comes out as −0.44 (asymmetry 0.50) at Y1, +0.21 (asymmetry 0.41) at Y2 and +0.64 (asymmetry 0.47) at Y3. That isn't given as a value, since it changes much with the k-points.", "At Sc, a coarser mesh of k-points changes the gradient by 20%.", "At Mg1 and Mg2, a coarser mesh of k-points may change the gradient by up to a quarter, or by 0.04 × 10²¹ V/m² where it is small.", "The remaining notes are on the crystal's structure and ground state.", "The magnetic order is undecided, since the lowest states are too close to rank with confidence. DFT often gives a metal weak moments that the real one lacks, so this one's may not be real."]}, "run_times": {"this_property": ["r²SCAN single point with electric field gradients, 2 runs (12 atoms, spin-polarised): 9.4 min (270 k-points) and 13 min (576 k-points) on 16 vCPUs (AMD EPYC)."]}}